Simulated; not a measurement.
{"step": "TaI5* + SiI3* → TaI4* + SiI4*", "face": "TaSi₂(10-12)", "about": "Part of a network of reactions for the thermal atomic layer deposition of TaSi2 on itself. The slab was cut from the crystal at rev-vdW-DF2's lattice (a = 4.800, c = 6.586 Å), and is 7.6 Å thick, with its lowest 52% of atoms held and Si outermost. In rev-vdW-DF2 it had the lowest surface energy of 24 endings of 6 low-index faces that aren't polar, each in its smallest cell, at chemical potentials midway between those of the film's equilibria with its two neighbouring solids. In rev-vdW-DF2's tests of this slab with Cl, CO and an adatom, a finer k-mesh than the energies' moved an energy of adsorption by up to 0.009 eV (0.6%), a wider cell (where the site was the same) by 0.01 eV (0.7%), and more held layers by 0.06 eV (3.8%), where the percentages are of those energies' mean size.", "method": "Plane-wave PAW DFT in our DFT code. rev-vdW-DF2 made the structures and vibrations, from starts that learned potentials proposed, and r²SCAN+rVV10, optB88-vdW and RPBE are single points on those structures. optB88-vdW is close kin to rev-vdW-DF2, so their agreement shows little, and RPBE has no dispersion, so it binds large fragments too weakly. A star marks what is adsorbed. Each fragment is alone in its cell on a clean face, where a film that grows is crowded and rough. Energies are electronic, with no zero-point energy unless they say so. The slab is Ta36Si80, with its lowest 60 atoms held, in a cell of 2.04 nm² by 25 Å, with a dipole correction. Its k-mesh is 2×2 shifted for structures and 2×2 shifted for energies, which are extrapolated from a Gaussian smearing of 0.2 eV. Each energy had a search for lower electronic states. rev-vdW-DF2's also tested for a magnet, and the other methods have spin only where it found one. Wavenumbers are with the slab held still, so by the reduced mass the stretch of a bond to one of its atoms is too low, by up to about half where that atom is much the lighter. Reactants and products are each at their lowest found, and apart, from runs that aren't among those timed here. For a metal complex that any cycle doses, a whole silane, H2, O2, O3 and N2O, that is only among the forms in which it lands from the gas. Atoms count as bonded within 1.22 times the sum of their covalent radii plus 0.1 Å, and hollows of different stacking aren't told apart.", "search": "The learned potential PET-MAD began 36 scans and 80 guesses with the bonds half made, and refined the lowest, which it also tried at 24 other places. Another learned potential climbed from 32 copies of the lowest tops. DFT tried 2 of the lowest paths, and a lower one may exist. Moves between sites and conformers are taken to be faster than the step. One calculator jumped between all these structures, which is the likely cause of any warning on its trajectory's energy.", "known_errors": ["Against 15 barriers of small molecules on Ru, Rh, Ir and NiAl, derived from measurements (three are those of functionals that match molecular beams, one of them RPBE), the mean absolute error was 0.41 eV (46% of the mean size) in rev-vdW-DF2, 0.50 (55%) in r²SCAN+rVV10, 0.35 (39%) in optB88-vdW and 0.16 (18%) in RPBE. On average rev-vdW-DF2 put the 7 from the gas 0.56 eV (77%) too low, the 5 splittings on the surface 0.29 eV (31%) too low and the 3 recombinations 0.28 eV (22%) too high. In rev-vdW-DF2, 29 differences between them of over 0.2 eV (0.87 on average) were 58% off, and 86% had the right sign. So rev-vdW-DF2 missed our pass mark (0.2 eV and 25%, with differences under 50% off and 85% right in sign). RPBE met it. Trends between faces are barely tested. No measured case had a halogen, a precursor or a large ligand, or was on Mo or a silicide.", "In all 26 whole reactions that were checked against tabulated enthalpies (of metal halides, carbonyls and RuO₄), all four methods put the way from the gaseous precursor to the film too far uphill, by a mean 1.6 to 1.9 eV a molecule (47% to 57% of the mean size). Their spread doesn't show this error, and how it's shared among the steps is unknown.", "A random 162 steps were searched again on PET-MAD alone, about three times as hard and from another seed. In rev-vdW-DF2 its top was over 0.1 eV lower (about 14% of a typical barrier) in 24, and that much higher in 11. Only 10 of the lower ones were converged saddles that lead to the products, and those were at most 0.5 eV lower.", "As a test of the program alone, VASP made r²SCAN+rVV10 single points on the same structures for 1099 steps of smaller fragments without spin. Its barriers differed from our DFT code's by a mean 0.004 eV (0.6% of their mean size), and by at most 0.03."], "outcome": "The top is a saddle that was converged on DFT's forces, with a negative curvature along its mode. DFT relaxations from its two sides gave the structures before and after it. Those could stop at 0.05 eV/Å, so either may be a shelf and no true minimum.", "reaction_energy_eV": {"rev-vdW-DF2": 0.41, "r²SCAN+rVV10": 0.29, "optB88-vdW": 0.35, "RPBE": 0.06, "range": "0.35 eV, 126% of their mean size (0.12 eV without RPBE)", "signs": "agree"}, "in_rev-vdW-DF2": {"apart": {"TaI5*": "Ta to 5 Si and 2 Ta; I to 1 Si (×2); I to 1 Ta (×2)", "SiI3*": "Si to 1 Ta; I to 1 Si and 1 Ta", "TaI4*": "Ta to 5 Si and 2 Ta; I to 1 Ta; I to 1 Si (×2); I to 1 Si and 1 Ta", "SiI4*": "I to 1 Si and 1 Ta"}, "along_the_path": {"before": {"eV_against_the_top_on_the_structures_mesh": -0.24, "parting_Ta1–I3_Å": 3.1, "forming_I3–Si8_Å": 3.76, "bonded": "Ta to 2 Si and 1 Ta; I to 1 Si and 1 Ta (×2); I to 1 Ta; I to 1 Si (×2); Si to 1 Si"}, "top": {"eV_against_the_top_on_the_structures_mesh": 0.0, "parting_Ta1–I3_Å": 3.88, "forming_I3–Si8_Å": 2.85, "bonded": "Ta to 2 Si and 1 Ta; I to 1 Si and 1 Ta (×2); I to 1 Ta; I to 1 Si (×2); Si to 1 Si"}, "after": {"eV_against_the_top_on_the_structures_mesh": -1.0, "parting_Ta1–I3_Å": 4.74, "forming_I3–Si8_Å": 2.62, "bonded": "Ta to 3 Si and 3 Ta; I to 1 Ta (×4); Si to 1 Si; I to 1 Si and 1 Ta"}}, "at_the_top": {"bonds_to_the_slab_Å": {"Ta1–Si(s)": [2.6, 2.61], "Ta1–Ta(s)": [3.57], "I3–Ta(s)": [2.97], "I3–Si(s)": [3.08], "I4–Ta(s)": [3.01], "I5–Si(s)": [2.98], "I6–Ta(s)": [2.95], "I6–Si(s)": [3.07], "Si8–Si(s)": [2.41], "I10–Si(s)": [2.63]}, "own_bonds_Å": {"Ta1–I2": 2.77, "Ta1–I4": 2.79, "Ta1–I5": 2.81, "Ta1–I6": 2.81, "I3–Si8": 2.85, "I7–Si8": 2.5, "Si8–I9": 2.5, "Si8–I10": 3.03}, "bader_charge_e": -0.79, "bader_charges_e": {"Ta1": 1.35, "I2": -0.42, "I3": -0.33, "I4": -0.39, "I5": -0.35, "I6": -0.37, "I7": -0.38, "Si8": 0.84, "I9": -0.39, "I10": -0.34}, "work_function_eV": {"clean": 4.95, "with_it": 5.03}, "d_band_centre_of_the_bonded_atoms_when_clean_eV": 0.62, "largest_move_of_a_slab_atom_Å": 0.25, "wavenumbers_cm-1": "57i 10 21 26 27 33 36 38 41 45 52 58 59 66 68 71 76 85 97 99 104 106 110 118 122 144 153 165 353 366", "structure_Å": "Ta1 0.00 0.00 1.79; I2 -0.15 -0.38 4.53; I3 0.36 -3.85 2.16; I4 2.74 -0.02 2.30; I5 -1.41 2.37 2.35; I6 -2.42 -1.44 1.78; I7 0.36 -7.22 4.09; Si8 1.85 -6.28 2.32; I9 3.96 -5.26 3.21; I10 3.07 -9.04 2.11; Ta(s) -1.73 -1.21 -1.08; Si(s) -0.69 1.32 -0.34; Si(s) 0.58 -1.73 -0.07; Ta(s) -0.29 -4.16 -0.73; Ta(s) 2.87 -0.51 -0.67; Si(s) -4.36 -2.36 -0.41; Si(s) 1.34 -6.14 -0.03; Si(s) 3.81 -9.43 -0.38"}}, "notes": ["SiI4* is taken as it lands from the gas, with no full bond from its Si to the slab. A form with one may be much lower, and may be the one in which it lands on another face.", "Whatever has over nine atoms other than H is in a wider cell than the rest. Each energy is taken against its own cell's clean slab.", "Past the top further bonds part, to give TaI4* + SiI3* + I*, so the path doesn't end at the equation's products, and any backward rate follows only from detailed balance."], "run_times": ["a search for a fragment's poses with the learned potential PET-MAD (122 atoms): 1,700 s on 16 vCPUs (AMD EPYC).", "a search for a step's saddles with the learned potential PET-MAD (126 atoms): 5,052 s on 16 vCPUs (AMD EPYC).", "rev-vdW-DF2 search for a saddle and its ends in our DFT code, with the learned potential PET-MAD choosing the steps, 2 runs (126 atoms): 1,446 to 8,951 s each on 16 vCPUs (AMD EPYC, Intel Xeon).", "rev-vdW-DF2 relaxation of a slab in our DFT code (116 atoms): 125 s on 16 vCPUs (AMD EPYC).", "rev-vdW-DF2 single point on a slab in our DFT code, with a search for lower electronic states, 3 runs (116 to 126 atoms): 76 to 375 s each on 16 vCPUs (AMD EPYC).", "r²SCAN+rVV10 single point on a slab in our DFT code, with a search for lower electronic states, 2 runs (116 to 126 atoms): 183 to 307 s each on 16 vCPUs (AMD EPYC).", "optB88-vdW single point on a slab in our DFT code, with a search for lower electronic states, 2 runs (116 to 126 atoms): 67 to 181 s each on 16 vCPUs (AMD EPYC, Intel Xeon).", "RPBE single point on a slab in our DFT code, with a search for lower electronic states, 2 runs (116 to 126 atoms): 66 to 84 s each on 16 vCPUs (AMD EPYC).", "searches for saddles and their ends with a learned potential, and not DFT (126 atoms): 33 s on one shared H100.", "rev-vdW-DF2 force constants of an adsorbate by finite differences in our DFT code, 2 runs (126 atoms): 1,136 to 1,306 s each on 16 vCPUs (AMD EPYC, Intel Xeon)."]}